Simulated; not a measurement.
{"material": "amorphous SiO₂/largely crystalline HfO₂ with an oxide layer of 75% Ba and 25% Sr", "family": "dipole layers between amorphous silica and largely crystalline hafnia", "design": {"dopant": "Sr", "codopant": "Ba", "share": 75}, "added_cations_1e14_per_cm2": {"Ba": 5.44, "Sr": 1.81}, "method": "Learned potentials made this structure. NEP89 quenched the two films, and PET-MAD relaxed them, and then, with every mass set to 25 u, melted the middle of the stack at 5000 K, held it at 3200 K for 4.5 ps, cooled it to 1400 K in 9 ps and then to 100 K, and relaxed it. r²SCAN at 500 eV (PAW, Γ point, dipole correction) then relaxed it for up to 12 steps, towards 0.12 eV/Å. Atoms tagged 0 stayed where the potentials put them, and those tagged 2 moved as one body. The undoped stacks' and crystalline oxides' values were calculated beforehand in the DFT code, with the same PAW files. A threshold shift is the vacuum step of a blank, which is the same stack with a layer of HfO₂, less this stack's.", "check_against_measurements": "This method missed its check: for six elements, differences between mean shifts were 0.32 V off, where 0.25 was allowed and predicting no change gives 0.44. That supports a large change's direction, and not its size. The other quantities are unchecked. No measured shift was compared for Ba. Measured with Sr alone, in other stacks: the most negative of five caps of unknown dose (Kirsch et al., Applied Physics Letters, 2008), whose shifts were 0.25 to 0.6 V in size (Sivasubramani et al., VLSI Symposium 2007).", "limits": "There is no silicon channel, gate metal or fixed charge, and the layer was put at the interface by hand. The potentials have no explicit long-range electrostatics. PET-MAD's energies favour large dipoles more than r²SCAN's do, so it probably exaggerates differences between layers. The slab's free faces can set its gap. The melt's height is fixed by an assumed volume for each oxide, which the added thickness mostly repeats.", "note": "This is one small glass. Its step scatters from glass to glass by 0.6 to 1.2 V, depending on the layer, so only the mean of many is a prediction. A state's shares are as the DFT code divides it among the atoms, and another division would give other shares.", "zero_of_the_shifts": "The blank only adds HfO₂ to HfO₂, which should shift nothing, yet its vacuum step lies 0.26 ± 0.05 V from that of the stack with no layer, for an unknown cause. So the zero of these shifts is unsure by about that much, and those from the blank were mostly more negative than the measured ones.", "threshold_shift_of_all_cells_V": {"mean": -1.369, "standard_error": 0.078, "cells": 128, "mean_from_the_stack_with_no_layer": -1.104}, "r2SCAN": {"vacuum_step_hafnia_less_silica_eV": 0.049, "slab_gap_eV": 3.592, "highest_filled_state_shares": {"O": 0.95, "Si": 0.0, "Hf": 0.04, "Sr": 0.0, "Ba": 0.01}, "lowest_empty_state_shares": {"O": 0.66, "Si": 0.16, "Hf": 0.01, "Sr": 0.1, "Ba": 0.07}, "threshold_shift_V": -1.729, "largest_force_left_eV_per_angstrom": 0.071, "dopants": {"Ba": {"effective_coordination_number": 6.0, "oxygen_bond_angstrom": 2.707, "share_of_its_oxygens_on_Si": 0.52, "share_of_its_oxygens_on_Hf": 0.61}, "Sr": {"effective_coordination_number": 4.42, "oxygen_bond_angstrom": 2.439, "share_of_its_oxygens_on_Si": 0.78, "share_of_its_oxygens_on_Hf": 0.33}}, "Si_O_Si_bridges": 42, "oxygens_on_one_Si": 12, "O_O_bonds": 0}, "structure_from_the_learned_potentials": {"cell_angstrom": [10.5, 10.5, 30.0], "elements": "O O Si O O Si O Si Si O O O Si O O O O O O O O O O Si O O O O O Si Si O Si Si O O O O Si O O O O Si Si O Si Si Si O O Si Si O Si O O O Si O O O Si O Si O O Si O O O Si O O Hf O O O Hf O Hf O O O O O O Hf O O Hf O O O O O Hf O Hf O Hf O Hf O Hf Hf O Hf Hf Hf O Hf O O Hf O O Hf O Hf O Hf O O O O O O O O Hf Hf O Hf O O O O Hf O Hf O O O Sr Ba Ba O O Sr O Ba O O Ba O O O Ba Ba", "tags": "1011100100000111101111000110011001011110001000101000001011010010000110101212212112111221121111211222112222122221212121221122122111121112222112121111111111111111", "positions_angstrom": [[5.199, 6.906, 12.5], [4.267, 9.809, 8.994], [3.841, 0.178, 12.04], [4.64, 1.412, 12.595], [0.271, 9.438, 12.098], [1.011, 0.326, 6.947], [6.202, 9.382, 7.074], [5.701, 8.398, 12.531], [4.406, 6.244, 7.415], [1.91, 1.123, 5.845], [3.037, 5.492, 7.806], [6.726, 3.792, 5.386], [10.164, 8.204, 6.834], [0.947, 6.214, 10.291], [8.86, 0.093, 13.425], [2.759, 9.763, 12.886], [9.971, 4.038, 10.699], [7.624, 4.59, 7.804], [2.187, 8.773, 10.455], [5.013, 9.572, 11.614], [10.212, 1.41, 11.366], [3.041, 0.664, 10.668], [8.337, 10.475, 8.064], [10.288, 6.881, 9.375], [7.386, 8.302, 9.113], [1.859, 3.892, 9.538], [8.615, 10.01, 10.78], [5.408, 3.419, 7.668], [9.9, 5.67, 8.37], [1.718, 8.788, 12.037], [5.282, 9.471, 15.626], [10.489, 1.35, 7.652], [3.357, 1.663, 6.372], [1.01, 4.624, 10.699], [8.288, 2.269, 6.732], [1.576, 4.382, 12.16], [0.766, 2.711, 14.214], [3.197, 3.885, 14.123], [8.097, 8.501, 10.562], [9.252, 4.658, 5.882], [2.946, 2.609, 7.653], [0.332, 9.541, 6.221], [1.623, 7.357, 12.786], [2.288, 4.052, 7.981], [7.985, 3.82, 6.414], [8.599, 2.178, 9.368], [9.223, 2.606, 10.877], [4.647, 9.438, 7.453], [2.75, 10.016, 9.543], [0.233, 6.815, 6.199], [1.908, 10.267, 8.171], [6.268, 4.406, 8.657], [8.918, 1.454, 7.97], [4.84, 5.424, 6.05], [1.659, 3.928, 13.766], [10.433, 8.205, 8.448], [0.884, 7.729, 15.258], [6.375, 3.916, 10.145], [7.622, 9.087, 7.727], [9.166, 7.266, 10.513], [4.16, 0.255, 6.6], [5.475, 5.844, 8.624], [9.596, 0.04, 12.034], [4.175, 7.852, 7.206], [10.364, 5.351, 6.837], [8.543, 8.26, 6.674], [1.026, 4.237, 6.98], [0.534, 6.797, 13.94], [9.508, 6.729, 13.531], [4.233, 2.712, 5.456], [8.041, 2.749, 11.948], [5.255, 3.833, 6.071], [9.625, 0.204, 16.677], [6.678, 0.772, 24.554], [4.253, 2.416, 20.25], [6.681, 4.271, 24.564], [1.427, 0.77, 24.554], [5.433, 0.86, 20.946], [2.722, 9.512, 24.185], [3.169, 8.742, 20.115], [6.03, 5.913, 20.114], [9.448, 2.519, 22.795], [5.758, 7.884, 20.794], [5.492, 4.735, 15.718], [0.594, 9.749, 18.785], [9.12, 7.771, 24.606], [6.726, 6.018, 22.602], [6.008, 0.984, 17.507], [2.644, 3.751, 20.175], [6.723, 9.521, 22.597], [1.968, 5.652, 20.514], [0.072, 0.732, 21.014], [0.387, 7.824, 20.904], [5.3, 4.134, 21.018], [6.727, 2.528, 22.6], [0.779, 5.983, 18.995], [4.895, 4.75, 17.496], [1.475, 6.016, 22.602], [2.725, 2.515, 24.188], [6.679, 7.773, 24.555], [6.536, 9.691, 20.292], [8.066, 6.146, 19.982], [7.974, 9.518, 24.18], [4.195, 9.514, 22.795], [0.061, 0.769, 23.08], [7.975, 2.517, 24.184], [2.264, 8.048, 17.659], [7.975, 6.018, 24.187], [2.724, 6.013, 24.19], [0.06, 7.768, 23.081], [3.868, 7.765, 24.612], [1.254, 6.554, 17.071], [3.873, 4.264, 24.614], [6.785, 2.179, 16.276], [5.309, 7.766, 23.084], [8.42, 9.098, 19.584], [4.197, 6.016, 22.801], [9.441, 0.34, 18.591], [1.427, 7.765, 24.557], [0.064, 4.269, 23.085], [3.743, 6.201, 19.817], [1.57, 9.663, 20.502], [9.119, 0.766, 24.606], [9.446, 9.52, 22.789], [6.362, 4.358, 18.799], [3.867, 0.76, 24.608], [1.477, 2.525, 22.601], [4.606, 2.389, 18.292], [0.226, 4.235, 21.003], [2.61, 1.131, 20.262], [4.116, 7.985, 18.521], [5.314, 4.268, 23.088], [10.226, 2.194, 18.87], [1.012, 2.449, 20.394], [9.76, 7.236, 17.436], [4.2, 2.518, 22.801], [1.473, 9.516, 22.598], [9.123, 4.267, 24.608], [5.309, 0.766, 23.082], [5.322, 9.661, 18.706], [9.504, 7.337, 19.401], [1.43, 4.268, 24.563], [7.425, 0.906, 18.999], [9.447, 6.018, 22.798], [4.959, 2.535, 14.669], [3.838, 6.338, 14.536], [7.554, 5.443, 12.04], [1.109, 5.363, 14.526], [6.675, 9.804, 16.376], [6.257, 1.619, 10.736], [4.392, 8.322, 16.301], [8.995, 2.098, 14.97], [4.48, 0.395, 15.842], [7.216, 8.217, 11.881], [1.785, 10.155, 16.281], [5.574, 6.615, 18.171], [5.722, 8.986, 14.079], [2.954, 5.426, 17.062], [8.106, 3.304, 20.288], [8.634, 8.559, 15.362]]}, "structure_after_r2SCAN": {"cell_angstrom": [10.5, 10.5, 30.0], "elements": "O O Si O O Si O Si Si O O O Si O O O O O O O O O O Si O O O O O Si Si O Si Si O O O O Si O O O O Si Si O Si Si Si O O Si Si O Si O O O Si O O O Si O Si O O Si O O O Si O O Hf O O O Hf O Hf O O O O O O Hf O O Hf O O O O O Hf O Hf O Hf O Hf O Hf Hf O Hf Hf Hf O Hf O O Hf O O Hf O Hf O Hf O O O O O O O O Hf Hf O Hf O O O O Hf O Hf O O O Sr Ba Ba O O Sr O Ba O O Ba O O O Ba Ba", "tags": "1011100100000111101111000110011001011110001000101000001011010010000110101212212112111221121111211222112222122221212121221122122111121112222112121111111111111111", "positions_angstrom": [[5.211, 6.904, 12.385], [4.267, 9.809, 8.994], [3.855, 0.151, 11.994], [4.659, 1.388, 12.529], [0.323, 9.427, 12.038], [1.011, 0.326, 6.947], [6.202, 9.382, 7.074], [5.708, 8.397, 12.442], [4.406, 6.244, 7.415], [1.91, 1.123, 5.845], [3.037, 5.492, 7.806], [6.726, 3.792, 5.386], [10.164, 8.204, 6.834], [0.969, 6.216, 10.253], [8.936, 0.105, 13.39], [2.804, 9.706, 12.847], [9.971, 4.044, 10.676], [7.624, 4.59, 7.804], [2.22, 8.724, 10.409], [5.026, 9.566, 11.515], [10.243, 1.418, 11.326], [3.0, 0.647, 10.655], [8.337, 10.475, 8.064], [10.288, 6.881, 9.375], [7.386, 8.302, 9.113], [1.862, 3.881, 9.53], [8.67, 9.995, 10.748], [5.408, 3.419, 7.668], [9.9, 5.67, 8.37], [1.756, 8.743, 11.991], [5.351, 9.546, 15.507], [10.489, 1.35, 7.652], [3.357, 1.663, 6.372], [1.011, 4.63, 10.679], [8.288, 2.269, 6.732], [1.572, 4.399, 12.133], [0.914, 2.677, 14.172], [3.322, 3.942, 13.972], [8.123, 8.495, 10.552], [9.252, 4.658, 5.882], [2.946, 2.609, 7.653], [0.332, 9.541, 6.221], [1.658, 7.3, 12.699], [2.288, 4.052, 7.981], [7.985, 3.82, 6.414], [8.599, 2.178, 9.368], [9.236, 2.61, 10.872], [4.647, 9.438, 7.453], [2.747, 9.999, 9.536], [0.233, 6.815, 6.199], [1.908, 10.267, 8.171], [6.268, 4.406, 8.657], [8.918, 1.454, 7.97], [4.84, 5.424, 6.05], [1.763, 3.922, 13.718], [10.433, 8.205, 8.448], [0.968, 7.73, 15.143], [6.384, 3.913, 10.14], [7.622, 9.087, 7.727], [9.169, 7.247, 10.506], [4.16, 0.255, 6.6], [5.475, 5.844, 8.624], [9.654, 0.036, 11.996], [4.175, 7.852, 7.206], [10.364, 5.351, 6.837], [8.543, 8.26, 6.674], [1.026, 4.237, 6.98], [0.597, 6.753, 13.881], [9.569, 6.647, 13.479], [4.233, 2.712, 5.456], [8.052, 2.736, 11.94], [5.255, 3.833, 6.071], [9.725, 0.211, 16.566], [6.819, 0.806, 24.37], [4.372, 2.456, 20.122], [6.822, 4.306, 24.38], [1.568, 0.804, 24.37], [5.569, 0.894, 20.762], [2.863, 9.546, 24.001], [3.333, 8.872, 19.919], [6.181, 5.946, 19.936], [9.589, 2.554, 22.611], [5.898, 7.92, 20.603], [5.657, 4.818, 15.518], [0.736, 9.75, 18.609], [9.26, 7.806, 24.422], [6.867, 6.052, 22.418], [6.135, 1.033, 17.401], [2.78, 3.802, 20.03], [6.864, 9.556, 22.413], [2.084, 5.694, 20.354], [0.178, 0.776, 20.806], [0.566, 7.833, 20.716], [5.444, 4.169, 20.819], [6.868, 2.562, 22.416], [0.882, 5.959, 18.83], [5.082, 4.74, 17.318], [1.616, 6.05, 22.418], [2.866, 2.55, 24.004], [6.82, 7.807, 24.372], [6.678, 9.717, 20.128], [8.213, 6.196, 19.823], [8.115, 9.552, 23.997], [4.336, 9.548, 22.611], [0.202, 0.804, 22.897], [8.116, 2.552, 24.001], [2.375, 7.98, 17.51], [8.116, 6.053, 24.003], [2.864, 6.048, 24.006], [0.201, 7.803, 22.897], [4.009, 7.8, 24.428], [1.373, 6.481, 16.938], [4.014, 4.298, 24.43], [6.862, 2.247, 16.15], [5.45, 7.8, 22.9], [8.566, 9.129, 19.42], [4.338, 6.05, 22.618], [9.592, 0.371, 18.482], [1.567, 7.8, 24.373], [0.204, 4.303, 22.901], [3.846, 6.286, 19.689], [1.71, 9.712, 20.331], [9.26, 0.8, 24.422], [9.587, 9.554, 22.605], [6.577, 4.416, 18.6], [4.008, 0.795, 24.424], [1.618, 2.56, 22.417], [4.76, 2.462, 18.166], [0.345, 4.269, 20.824], [2.732, 1.174, 20.094], [4.232, 8.01, 18.373], [5.455, 4.302, 22.904], [10.378, 2.241, 18.668], [1.147, 2.502, 20.208], [9.876, 7.213, 17.278], [4.34, 2.552, 22.617], [1.614, 9.551, 22.414], [9.264, 4.301, 24.424], [5.45, 0.8, 22.898], [5.494, 9.688, 18.524], [9.648, 7.361, 19.237], [1.571, 4.303, 24.379], [7.578, 0.958, 18.845], [9.588, 6.053, 22.614], [5.06, 2.572, 14.549], [3.903, 6.393, 14.475], [7.547, 5.427, 12.123], [1.195, 5.341, 14.508], [6.773, 9.897, 16.181], [6.269, 1.616, 10.709], [4.488, 8.39, 16.198], [9.11, 2.132, 14.958], [4.538, 0.455, 15.731], [7.247, 8.226, 11.867], [1.876, 10.124, 16.177], [5.669, 6.62, 18.009], [5.711, 9.011, 13.962], [3.11, 5.368, 16.933], [8.24, 3.33, 20.13], [8.729, 8.547, 15.32]]}, "run_times": ["melt and quench of 2 cells with the learned potential PET-MAD, 64 runs (160 atoms): 3,698 to 8,943 s each on 4 vCPUs (AMD EPYC, Intel Xeon).", "r²SCAN relaxation, 128 runs (160 atoms): 133 to 767 s each on 16 vCPUs (AMD EPYC, Intel Xeon).", "HSE06 single point, 4 runs (160 atoms): 456 to 1,087 s each on 16 vCPUs (AMD EPYC, Intel Xeon)."]}